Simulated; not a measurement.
{"formula": "Cr7(PO4)6", "space_group": "P-1", "property": "surface energy and band edges", "of": {"face": "(0 1 -1)", "termination": "O, with half a plane of Cr2O2 at 0.28 Å and P at 1.02 Å beneath it as cut"}, "method": {"name": "r²SCAN+U (U = 1 eV on Cr) on a slab", "program": "dft"}, "notes": ["The cut isn't flat, but goes round some atoms.", "The cut breaks 17.1 Cr–O (2.01 to 2.29 Å) bonds per nm², for the two new faces together.", "In the slab, the orbitals that have a U started from the crystal's own filling. The free atoms were slightly shaken. The outer ions' other fillings weren't searched, and one may lie lower.", "The slab is bare and stoichiometric. A learned potential (PET-OMat) chose its cut and starting positions, from which r²SCAN+U relaxed it.", "The remaining notes are on the crystal's structure and ground state.", "In our tests on oxides, the gap in r²SCAN with a U missed measured ones by 0.5 eV on average, and was about as often too wide as too narrow.", "r²SCAN+U can choose the wrong magnetic order, or give one to a crystal that really has none."], "caution": "Some of these results are doubtful; see the notes after them.", "values": {"surface_energy_J_per_m2": null, "ionisation_energy_eV": null, "electron_affinity_eV": null}, "structure": {"cell": {"a": 6.26, "b": 8.012, "c": 9.352, "alpha": 107.48, "beta": 107.96, "gamma": 100.75}, "sites": [["Cr", "1a", 0, 0, 0], ["Cr", "2i", 0.0472, 0.7094, 0.5259], ["Cr", "2i", 0.3024, 0.8322, 0.3209], ["Cr", "2i", 0.3781, 0.462, 0.1071], ["P", "2i", 0.0985, 0.5995, 0.8355], ["P", "2i", 0.2214, 0.1467, 0.7585], ["P", "2i", 0.3947, 0.243, 0.3627], ["O", "2i", 0.0052, 0.1788, 0.6427], ["O", "2i", 0.0785, 0.5487, 0.6561], ["O", "2i", 0.1151, 0.5275, 0.1596], ["O", "2i", 0.1272, 0.7975, 0.9168], ["O", "2i", 0.2039, 0.9466, 0.7014], ["O", "2i", 0.2198, 0.2126, 0.9312], ["O", "2i", 0.2515, 0.3008, 0.462], ["O", "2i", 0.2752, 0.0399, 0.241], ["O", "2i", 0.3193, 0.5474, 0.9215], ["O", "2i", 0.3609, 0.7341, 0.5084], ["O", "2i", 0.4371, 0.3613, 0.2692], ["O", "2i", 0.451, 0.2596, 0.7563]], "relaxed_in": "r²SCAN+U (U = 1 eV on Cr)", "starting_structure": "a calculated one from the Materials Project", "slab": {"atoms": 74, "thickness_A": 13.8, "surface_cell": {"a": 6.26, "b": 9.54, "gamma": 78.6}}}, "ground_state": {"method": "r²SCAN+U", "program": "dft", "energy_above_hull_meV_per_atom": 9, "magnetic_order": "antiferromagnetic"}, "notes_on_the_results": {"notes": ["The slab, or the cell that it's set against, may not have kept the crystal's state of spins and orbitals. So its figures are unreliable, and none is given as a value."], "on_the_method": {"known_error": "None applies, since it gives no value."}}, "run_times": {"this_property": ["The learned potential PET-OMat, first guess at the structure, which DFT may not use (74 atoms): 15 s on 4 vCPUs (Intel Xeon).", "The learned potential PET-OMat, screening and relaxations of candidate slabs, 5 runs: from 12 s (at most 96 atoms) to 18 min (at most 200 atoms, 7 faces) on 16 vCPUs (AMD EPYC), summing to 31 min.", "r²SCAN+U relaxation in a fixed cell, 6 runs (spin-polarised): from 5.1 min (74 atoms, 45 k-points, 6 steps) to 15 min (148 atoms, 8 k-points, cell with vacuum, 7 steps) on 16 vCPUs (AMD EPYC), summing to 52 min.", "r²SCAN+U relaxation in a fixed cell (222 atoms, 8 k-points, spin-polarised, cell with vacuum, 7 steps): 17 min on 32 vCPUs (AMD EPYC).", "r²SCAN+U single point, 8 runs (spin-polarised): from 86 s (74 atoms, 45 k-points) to 12 min (222 atoms, 10 k-points, cell with vacuum) on 16 vCPUs, summing to 34 min.", "r²SCAN+U single point with band energies, 3 runs (spin-polarised): from 37 s (74 atoms, 12 k-points, bands at 1 k-point) to 25 min (222 atoms, 10 k-points, bands at 17 k-points, cell with vacuum) on 16 vCPUs (AMD EPYC), summing to 27 min.", "HSE06 single point with band energies (74 atoms, 6 k-points, bands at 2 k-points, spin-polarised): 1.7 min on 32 vCPUs (AMD EPYC).", "HSE06 single point (148 atoms, 3 k-points, spin-polarised, cell with vacuum): 5.8 h on 32 vCPUs (Intel Xeon).", "Together these used 234 vCPU-hours.", "These runs were for 3 cuts of its faces together."]}}